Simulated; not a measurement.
{"material": "amorphous SiO₂/largely crystalline HfO₂ with an oxide layer of 75% Nb and 25% Y", "family": "dipole layers between amorphous silica and largely crystalline hafnia", "design": {"dopant": "Y", "codopant": "Nb", "share": 75}, "added_cations_1e14_per_cm2": {"Nb": 5.44, "Y": 1.81}, "method": "Learned potentials made this structure. NEP89 quenched the two films, and PET-MAD relaxed them, and then, with every mass set to 25 u, melted the middle of the stack at 5000 K, held it at 3200 K for 4.5 ps, cooled it to 1400 K in 9 ps and then to 100 K, and relaxed it. r²SCAN at 500 eV (PAW, Γ point, dipole correction) then relaxed it for up to 12 steps, towards 0.12 eV/Å. Atoms tagged 0 stayed where the potentials put them, and those tagged 2 moved as one body. The undoped stacks' and crystalline oxides' values were calculated beforehand in the DFT code, with the same PAW files. A threshold shift is the vacuum step of a blank, which is the same stack with a layer of HfO₂, less this stack's.", "check_against_measurements": "This method missed its check: for six elements, differences between mean shifts were 0.32 V off, where 0.25 was allowed and predicting no change gives 0.44. That supports a large change's direction, and not its size. The other quantities are unchecked. No measured shift was compared for Nb. Measured with Y alone, in other stacks: −0.14 V for 0.1 nm of its oxide, and −0.22 V for 0.7 nm (Zheng et al., IEEE Transactions on Electron Devices, 2022).", "limits": "There is no silicon channel, gate metal or fixed charge, and the layer was put at the interface by hand. The potentials have no explicit long-range electrostatics. PET-MAD's energies favour large dipoles more than r²SCAN's do, so it probably exaggerates differences between layers. The slab's free faces can set its gap. The melt's height is fixed by an assumed volume for each oxide, which the added thickness mostly repeats.", "note": "This is one small glass. Its step scatters from glass to glass by 0.6 to 1.2 V, depending on the layer, so only the mean of many is a prediction. A state's shares are as the DFT code divides it among the atoms, and another division would give other shares.", "zero_of_the_shifts": "The blank only adds HfO₂ to HfO₂, which should shift nothing, yet its vacuum step lies 0.26 ± 0.05 V from that of the stack with no layer, for an unknown cause. So the zero of these shifts is unsure by about that much, and those from the blank were mostly more negative than the measured ones. This layer's mean shift is negative from the blank and positive from the stack with no layer, so the calculation doesn't show which way it moves a threshold.", "threshold_shift_of_all_cells_V": {"mean": -0.268, "standard_error": 0.062, "cells": 126, "mean_from_the_stack_with_no_layer": 0.007}, "r2SCAN": {"vacuum_step_hafnia_less_silica_eV": -1.216, "slab_gap_eV": 3.126, "highest_filled_state_shares": {"Si": 0.03, "O": 0.96, "Hf": 0.0, "Nb": 0.0, "Y": 0.01}, "lowest_empty_state_shares": {"Si": 0.0, "O": 0.33, "Hf": 0.05, "Nb": 0.61, "Y": 0.0}, "threshold_shift_V": -0.324, "largest_force_left_eV_per_angstrom": 0.111, "dopants": {"Nb": {"effective_coordination_number": 4.64, "oxygen_bond_angstrom": 1.924, "share_of_its_oxygens_on_Si": 0.24, "share_of_its_oxygens_on_Hf": 0.6}, "Y": {"effective_coordination_number": 5.38, "oxygen_bond_angstrom": 2.241, "share_of_its_oxygens_on_Si": 0.64, "share_of_its_oxygens_on_Hf": 0.09}}, "Si_O_Si_bridges": 42, "oxygens_on_one_Si": 12, "O_O_bonds": 0}, "structure_from_the_learned_potentials": {"cell_angstrom": [10.5, 10.5, 30.0], "elements": "Si O Si O O O O Si Si Si O Si Si O O O O O Si O O O Si Si O O Si O O Si Si O Si O O O O O Si O O Si O O O O O Si Si O O O O Si Si O O O O O O Si Si O O O O Si O Si O O O Hf Hf O Hf Hf O Hf Hf O O O O O O O O O Hf Hf Hf O O O O O O O Hf Hf Hf Hf O O O O Hf O O O Hf O O Hf O O O O O Hf O O O O O Hf O O O O Hf O Hf Hf Hf Hf O O O O O Hf O O O O Nb O O O O O O O Y Y Nb Nb O Nb Nb O O O O Nb O O", "tags": "11111001000011011001110101010110000100111000010100101100000111001011101122211121121121111122211112121112121211111212221211212212111211111211122111111111111111111111111111", "positions_angstrom": [[6.357, 6.948, 9.793], [9.266, 1.4, 15.061], [1.363, 3.663, 10.972], [3.227, 5.452, 13.773], [7.195, 0.385, 9.972], [4.228, 0.771, 6.243], [3.615, 0.023, 8.597], [10.216, 6.104, 10.356], [8.544, 1.323, 6.358], [1.654, 8.799, 6.863], [7.317, 7.693, 6.34], [6.32, 3.353, 6.395], [7.479, 4.666, 11.124], [7.069, 3.357, 10.274], [10.498, 6.438, 8.784], [6.418, 5.89, 11.021], [8.851, 5.273, 10.518], [3.289, 8.769, 6.694], [4.272, 9.977, 7.212], [6.975, 8.314, 10.313], [4.028, 2.958, 14.338], [0.761, 6.368, 14.861], [1.027, 1.058, 6.074], [5.694, 3.014, 9.458], [3.034, 5.487, 8.26], [4.804, 1.942, 10.35], [7.544, 6.204, 6.982], [7.639, 9.748, 12.35], [8.376, 9.32, 8.223], [4.665, 0.98, 11.669], [5.06, 1.717, 14.378], [3.107, 3.1, 7.369], [0.102, 6.146, 7.204], [7.594, 2.522, 5.81], [7.888, 10.376, 5.943], [0.181, 2.563, 11.235], [9.104, 5.886, 6.675], [1.35, 9.315, 8.404], [2.861, 3.881, 13.697], [9.726, 0.117, 10.227], [10.49, 7.443, 11.175], [2.081, 4.222, 7.904], [1.308, 1.248, 7.68], [0.946, 4.78, 6.897], [2.177, 1.953, 5.296], [2.514, 3.462, 12.113], [8.712, 1.345, 8.003], [6.738, 9.734, 11.056], [7.343, 9.203, 6.943], [6.665, 4.953, 6.402], [5.619, 1.589, 12.858], [1.139, 9.95, 5.816], [5.168, 9.997, 11.262], [3.955, 5.733, 9.54], [8.544, 0.18, 9.127], [5.803, 9.532, 7.335], [6.145, 2.661, 7.873], [0.892, 7.412, 6.554], [7.179, 6.339, 8.561], [7.526, 4.333, 12.715], [1.619, 3.624, 9.372], [0.265, 0.962, 11.152], [2.012, 0.276, 8.791], [4.918, 3.121, 5.558], [3.171, 6.032, 10.872], [10.025, 1.533, 5.714], [1.667, 0.66, 10.337], [10.282, 0.331, 14.373], [4.84, 4.368, 9.497], [3.613, 2.255, 6.069], [4.851, 7.067, 9.258], [9.202, 9.891, 19.037], [2.14, 9.787, 22.855], [9.146, 8.116, 23.986], [0.406, 5.679, 22.377], [0.336, 6.426, 20.342], [9.115, 2.736, 21.716], [5.744, 10.388, 16.66], [9.155, 4.69, 22.883], [0.2, 4.61, 15.552], [5.66, 7.987, 20.148], [7.396, 6.871, 24.113], [6.233, 1.838, 15.529], [7.39, 1.199, 21.552], [5.644, 1.724, 23.56], [1.497, 3.586, 14.558], [7.378, 6.469, 20.452], [1.46, 8.908, 12.917], [3.987, 9.131, 20.493], [5.653, 1.92, 19.768], [3.887, 0.388, 23.392], [7.388, 0.388, 23.404], [5.643, 8.124, 23.979], [5.627, 6.902, 18.46], [3.92, 3.735, 21.416], [7.091, 3.984, 17.108], [0.393, 9.028, 20.677], [3.898, 9.31, 24.696], [7.339, 1.491, 17.709], [9.146, 1.72, 23.576], [0.414, 0.392, 19.76], [1.624, 7.276, 16.548], [3.794, 0.52, 19.535], [3.906, 5.682, 22.376], [3.93, 6.499, 20.444], [2.145, 1.724, 23.558], [7.38, 9.092, 20.605], [2.135, 7.217, 22.179], [3.86, 5.575, 18.494], [3.904, 1.199, 21.536], [2.107, 1.77, 19.806], [2.391, 7.19, 18.48], [2.2, 2.746, 21.682], [5.656, 4.696, 22.873], [9.224, 1.762, 19.86], [0.385, 0.386, 23.403], [5.636, 7.216, 22.173], [3.896, 6.869, 24.116], [5.793, 9.847, 18.728], [0.392, 9.306, 24.704], [2.109, 9.903, 19.041], [7.53, 0.48, 19.606], [7.385, 9.309, 24.704], [4.187, 3.847, 17.29], [2.155, 4.694, 22.874], [0.396, 6.865, 24.122], [7.407, 3.736, 21.394], [7.411, 5.68, 22.375], [0.389, 3.79, 21.154], [8.517, 7.383, 18.334], [5.893, 6.043, 14.584], [5.645, 9.789, 22.844], [7.352, 5.587, 18.572], [8.363, 6.715, 15.808], [0.426, 4.795, 19.192], [9.09, 8.07, 20.222], [5.655, 2.791, 21.775], [2.142, 8.119, 23.984], [3.512, 6.266, 16.44], [9.907, 3.034, 17.085], [0.424, 1.218, 21.609], [9.149, 7.213, 22.178], [9.14, 9.783, 22.858], [2.23, 8.097, 20.232], [8.938, 4.621, 19.148], [0.158, 8.526, 17.059], [5.328, 8.487, 15.947], [8.401, 6.854, 13.179], [8.362, 2.539, 16.335], [3.902, 8.108, 13.404], [0.65, 5.48, 17.288], [3.279, 0.601, 12.491], [10.334, 0.452, 12.672], [5.672, 4.448, 19.202], [2.691, 8.572, 15.482], [4.457, 1.219, 17.663], [9.435, 8.696, 12.56], [2.086, 6.801, 12.443], [4.404, 7.216, 15.018], [7.645, 5.595, 14.161], [4.415, 0.295, 14.937], [5.578, 2.93, 17.966], [2.726, 9.83, 13.875], [1.358, 0.411, 14.756], [8.762, 4.156, 15.05], [2.382, 4.506, 19.289], [7.645, 9.675, 16.524], [8.872, 8.318, 16.59], [9.655, 9.352, 14.682], [0.731, 5.134, 11.255]]}, "structure_after_r2SCAN": {"cell_angstrom": [10.5, 10.5, 30.0], "elements": "Si O Si O O O O Si Si Si O Si Si O O O O O Si O O O Si Si O O Si O O Si Si O Si O O O O O Si O O Si O O O O O Si Si O O O O Si Si O O O O O O Si Si O O O O Si O Si O O O Hf Hf O Hf Hf O Hf Hf O O O O O O O O O Hf Hf Hf O O O O O O O Hf Hf Hf Hf O O O O Hf O O O Hf O O Hf O O O O O Hf O O O O O Hf O O O O Hf O Hf Hf Hf Hf O O O O O Hf O O O O Nb O O O O O O O Y Y Nb Nb O Nb Nb O O O O Nb O O", "tags": "11111001000011011001110101010110000100111000010100101100000111001011101122211121121121111122211112121112121211111212221211212212111211111211122111111111111111111111111111", "positions_angstrom": [[6.357, 6.986, 9.774], [9.391, 1.574, 14.945], [1.394, 3.756, 10.956], [3.392, 5.64, 13.596], [7.212, 0.408, 9.982], [4.228, 0.771, 6.243], [3.615, 0.023, 8.597], [10.231, 6.161, 10.36], [8.544, 1.323, 6.358], [1.654, 8.799, 6.863], [7.317, 7.693, 6.34], [6.32, 3.353, 6.395], [7.485, 4.732, 11.116], [7.087, 3.426, 10.251], [10.498, 6.438, 8.784], [6.415, 5.952, 11.02], [8.859, 5.346, 10.529], [3.289, 8.769, 6.694], [4.272, 9.977, 7.212], [6.977, 8.354, 10.294], [4.241, 3.182, 14.152], [0.965, 6.638, 14.64], [1.027, 1.058, 6.074], [5.718, 3.091, 9.423], [3.034, 5.487, 8.26], [4.803, 2.003, 10.232], [7.544, 6.204, 6.982], [7.594, 9.757, 12.363], [8.376, 9.32, 8.223], [4.717, 1.082, 11.564], [5.231, 1.916, 14.197], [3.107, 3.1, 7.369], [0.102, 6.146, 7.204], [7.594, 2.522, 5.81], [7.888, 10.376, 5.943], [0.205, 2.659, 11.213], [9.104, 5.886, 6.675], [1.35, 9.315, 8.404], [3.038, 4.075, 13.553], [9.737, 0.153, 10.224], [10.546, 7.529, 11.12], [2.081, 4.222, 7.904], [1.308, 1.248, 7.68], [0.946, 4.78, 6.897], [2.177, 1.953, 5.296], [2.605, 3.568, 12.02], [8.712, 1.345, 8.003], [6.718, 9.762, 11.051], [7.343, 9.203, 6.943], [6.665, 4.953, 6.402], [5.746, 1.708, 12.672], [1.139, 9.95, 5.816], [5.153, 10.063, 11.212], [3.966, 5.793, 9.508], [8.544, 0.18, 9.127], [5.803, 9.532, 7.335], [6.145, 2.661, 7.873], [0.892, 7.412, 6.554], [7.179, 6.339, 8.561], [7.535, 4.406, 12.703], [1.604, 3.656, 9.36], [0.279, 1.066, 11.095], [2.012, 0.276, 8.791], [4.918, 3.121, 5.558], [3.158, 6.113, 10.811], [10.025, 1.533, 5.714], [1.67, 0.713, 10.312], [10.377, 0.486, 14.272], [4.884, 4.452, 9.468], [3.613, 2.255, 6.069], [4.862, 7.126, 9.214], [9.432, 10.244, 18.822], [2.369, 10.16, 22.609], [9.375, 8.488, 23.74], [0.636, 6.052, 22.131], [0.532, 6.762, 20.089], [9.335, 3.099, 21.481], [5.921, 10.632, 16.449], [9.384, 5.062, 22.637], [0.412, 4.879, 15.367], [5.887, 8.328, 19.895], [7.625, 7.243, 23.867], [6.414, 2.053, 15.328], [7.613, 1.57, 21.312], [5.873, 2.096, 23.314], [1.702, 3.792, 14.458], [7.581, 6.809, 20.198], [1.53, 9.119, 12.82], [4.214, 9.482, 20.282], [5.868, 2.268, 19.53], [4.116, 0.761, 23.146], [7.617, 0.76, 23.158], [5.872, 8.497, 23.733], [5.834, 7.226, 18.208], [4.154, 4.106, 21.182], [7.286, 4.287, 16.83], [0.629, 9.383, 20.446], [4.127, 9.683, 24.45], [7.561, 1.806, 17.507], [9.375, 2.092, 23.33], [0.646, 0.742, 19.528], [1.791, 7.562, 16.384], [4.021, 0.853, 19.314], [4.136, 6.055, 22.13], [4.17, 6.856, 20.203], [2.374, 2.096, 23.312], [7.603, 9.443, 20.375], [2.364, 7.589, 21.933], [4.075, 5.884, 18.285], [4.128, 1.57, 21.292], [2.333, 2.126, 19.561], [2.616, 7.527, 18.258], [2.437, 3.112, 21.43], [5.886, 5.069, 22.626], [9.447, 2.117, 19.629], [0.614, 0.758, 23.157], [5.866, 7.588, 21.927], [4.125, 7.241, 23.87], [5.98, 10.161, 18.516], [0.621, 9.678, 24.458], [2.34, 10.245, 18.807], [7.759, 0.82, 19.388], [7.615, 9.681, 24.458], [4.37, 4.151, 17.076], [2.384, 5.066, 22.628], [0.626, 7.237, 23.876], [7.636, 4.105, 21.164], [7.64, 6.053, 22.129], [0.608, 4.142, 20.928], [8.706, 7.728, 18.14], [6.03, 6.268, 14.451], [5.874, 10.161, 22.598], [7.556, 5.911, 18.303], [8.491, 6.87, 15.707], [0.624, 5.096, 18.984], [9.321, 8.428, 19.991], [5.886, 3.165, 21.536], [2.371, 8.492, 23.738], [3.676, 6.52, 16.236], [10.148, 3.308, 16.894], [0.654, 1.579, 21.363], [9.378, 7.585, 21.932], [9.369, 10.156, 22.612], [2.463, 8.46, 19.997], [9.132, 4.956, 18.908], [0.302, 8.779, 16.86], [5.525, 8.742, 15.73], [8.553, 6.935, 13.032], [8.585, 2.815, 16.17], [3.966, 8.313, 13.252], [0.869, 5.767, 17.083], [3.331, 0.805, 12.391], [10.356, 0.579, 12.604], [5.902, 4.771, 18.954], [2.892, 8.866, 15.381], [4.676, 1.535, 17.438], [9.482, 8.85, 12.422], [2.133, 6.987, 12.38], [4.579, 7.459, 14.84], [7.775, 5.745, 14.061], [4.547, 0.524, 14.769], [5.771, 3.233, 17.717], [2.808, 10.034, 13.771], [1.44, 0.598, 14.668], [9.015, 4.36, 14.834], [2.591, 4.865, 19.12], [7.821, 9.936, 16.364], [9.019, 8.55, 16.369], [9.748, 9.503, 14.552], [0.744, 5.209, 11.272]]}, "run_times": ["melt and quench of 2 cells with the learned potential PET-MAD, 64 runs (170 atoms): 3,307 to 7,091 s each on 4 vCPUs (AMD EPYC, Intel Xeon).", "r²SCAN relaxation, 127 runs (170 atoms): 112 to 1,051 s each on 16 vCPUs (AMD EPYC, Intel Xeon).", "HSE06 single point, 4 runs (170 atoms): 429 to 949 s each on 16 vCPUs (AMD EPYC, Intel Xeon)."]}